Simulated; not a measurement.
{"formula": "NdCoSb2", "space_group": "P4/nmm", "property": "band gap", "method": {"name": "HSE06, without phonons or spin–orbit coupling", "program": "our DFT code", "known_error": "In our tests HSE06 closed several narrow gaps, of up to 0.3 eV, and an optical one of 0.75 eV. A zero can also be false where the real crystal has a lower symmetry."}, "notes": ["The run keeps the crystal's symmetry, so it could miss a gap that needs orbitals or charges to order.", "The remaining notes are on the crystal's structure and ground state.", "Nd is calculated as trivalent, with its 4f electrons held in the core, so their moment and levels are left out. Its PAW file is pslibrary's, regenerated with an added f projector that was set by agreement with VASP.", "r²SCAN puts the magnetic metals Cr, Fe and Co too low in energy beside many of their compounds, so one that has been made can seem unstable, most of all where that element is among its competing phases.", "The ground state's values with spin–orbit coupling are our DFT code's without it, plus the changes that VASP finds in r²SCAN, since our DFT code can't add it with our PAW files that hold 4f electrons in the core.", "r²SCAN can give a metal moments that are too large, or that the real one lacks, and can choose the wrong order."], "caution": "The crystal's structure or ground state is in some doubt; see the notes after the results.", "structure": {"origin_choice": 2, "cell": {"a": 4.385, "c": 9.85}, "sites": [["Nd", "2c", 0.25, 0.25, 0.2397], ["Co", "2a", 0.75, 0.25, 0], ["Sb", "2b", 0.75, 0.25, 0.5], ["Sb", "2c", 0.25, 0.25, 0.8676]], "relaxed_in": "r²SCAN", "starting_structure": "a calculated one from the Materials Project"}, "values": {"band_gap_eV": 0.0}, "ground_state": {"method": "r²SCAN", "program": "our DFT code", "energy_above_hull_meV_per_atom": 87, "band_gap_eV": 0.0, "band_gap_with_spin_orbit_eV": 0.0, "magnetic_order_without_4f_moments": "antiferromagnetic"}, "notes_on_the_results": {"notes": ["The remaining notes are on the crystal's structure and ground state.", "In its magnetic order, a distortion strains the crystal by up to 0.2% and shifts atoms by up to 0.04 Å, which is averaged out in the structure that is given."]}, "run_times": {"this_property": ["Our DFT code, HSE06 single point with band energies (32 atoms, 8 k-points, bands at 12 k-points, spin-polarised): 32 min on 32 vCPUs (AMD EPYC).", "Our DFT code, HSE06 single point, with its SCF unconverged, 2 runs (32 atoms, 8 k-points, spin-polarised): 3.5 to 7.5 min each on 32 vCPUs (AMD EPYC).", "Together these used 23 vCPU-hours."]}}